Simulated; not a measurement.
{"formula": "InAs", "space_group": "F-43m", "property": "relaxed structure and ground state", "method": {"name": "rev-vdW-DF2", "program": "VASP 6.6.1", "in_general": "The crystal is relaxed with density functional theory in VASP, a plane-wave PAW code, using rev-vdW-DF2, a nonlocal van der Waals functional, with spin. DFT starts from a learned potential's guess (PET-MAD or PET-OMat) where that lies near the starting structure, and from the starting structure too where the guess goes far. A few collinear magnetic orders are tried wherever a moment survives, and the relaxation keeps the starting symmetry unless such an order lowers it. All this is at 0 K, for perfectly ordered crystals, without zero-point energy, spin–orbit coupling or a Hubbard U. VASP gives the energies, forces and stresses, and our own optimiser moves the atoms and the cell, with the stress corrected for the finite cutoff."}, "values": {"volume_Å3_per_atom": 28.99, "density_g_per_cm3": 5.43, "formation_energy_eV_per_atom": -0.21, "band_gap_eV": 0.0, "magnetic_order": "none"}, "structure": {"cell": {"a": 6.144}, "sites": [["In", "4a", 0, 0, 0], ["As", "4c", 0.25, 0.25, 0.25]], "relaxed_in": "rev-vdW-DF2", "starting_structure": "a measured one from the Crystallography Open Database", "before_relaxation": {"space_group": "F-43m", "cell": {"a": 6.048}, "sites": [["In", "4a", 0, 0, 0], ["As", "4c", 0.25, 0.25, 0.25]]}}, "measured": ["Measured at an unlisted temperature: a = 6.048 Å (Iandelli, Gazzetta Chimica Italiana 71, 58, 1941; COD 1537448). Cells that old were often given in kX units, and so may be 0.2% too short. The relaxed volume is 4.8% larger."], "notes_on_the_results": {"notes": ["Relaxed InAs: space group F-43m, 2 atoms in the primitive cell, 28.99 Å³ per atom, 5.43 g/cm³", "Neighbours: In has 4 As at 2.66 Å [InAs₄ tetrahedron]. As has 4 In at 2.66 Å.", "Formation energy: −0.210 eV per atom, from tetragonal In (space group I4/mmm) and grey As (space group R-3m).", "Magnetism: no moments survive from a start with parallel spins.", "Band gap (rev-vdW-DF2): none, or under 0.05 eV, as the valence and conduction bands touch or nearly do. They are at most 0.01 eV apart, and the search goes no further. The density of states at the Fermi level, averaged over about 0.1 eV, is under 0.02 per eV per atom."]}, "run_times": {"this_calculation": ["The learned potential PET-MAD, first guess at the structure, which DFT may not use (2 atoms): 10 s on 4 vCPUs (AMD EPYC).", "VASP, rev-vdW-DF2 single point (2 atoms, 5×5×5 k-mesh, spin-polarised, light settings): 15 s on 16 vCPUs (AMD EPYC).", "The learned potential PET-OMat, finite-difference Hessian to precondition DFT's relaxation, 2 runs (2 atoms): 8 to 10 s each on 4 vCPUs (AMD EPYC).", "VASP, rev-vdW-DF2 relaxation, 2 runs (2 atoms, 3 steps): 64 s (12×12×12 k-mesh) and 2.2 min (9×9×9 k-mesh) on 16 vCPUs (AMD EPYC).", "VASP, rev-vdW-DF2 single point with band energies (2 atoms, 9×9×9 k-mesh, bands at 302 k-points): 39 s on 16 vCPUs (AMD EPYC).", "Together these used 69 vCPU-minutes."]}}